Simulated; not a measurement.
{"formula": "Cd4TeSe3", "space_group": "Pmm2", "property": "electronic permittivity and Born charges", "method": {"name": "HSE06 perturbation theory, with the ions held, on the structure from r²SCAN+rVV10", "program": "dft", "known_error": "In our tests of HSE06 on 19 crystals without moments, the electronic permittivity was typically 2% from the measured one, and at worst 35% too low."}, "notes": ["The structure's stability wasn't tested in HSE06.", "The values leave out spin–orbit coupling.", "The remaining notes are on the crystal's structure and ground state.", "Without spin–orbit coupling, a narrow gap in r²SCAN+rVV10 of a compound of Sb, Te, Hg or Tl can be too wide as well as too narrow.", "With spin–orbit coupling a gap in r²SCAN+rVV10 is usually too narrow, so it needn't be nearer the real one than the gap without."], "caution": "Some of these results are doubtful; see the notes after them.", "values": {"electronic_permittivity": null, "refractive_index": null, "principal_refractive_indices": null, "birefringence": null, "reflectance_below_the_gap": null, "electronic_polarisability_Å3_per_formula_unit": null, "electronic_permittivity_tensor": null, "born_charges_e": null}, "structure": {"cell": {"a": 4.392, "b": 8.785, "c": 6.19}, "sites": [["Cd", "1a", 0, 0, 0], ["Cd", "1b", 0, 0.5, 0.0378], ["Cd", "2h", 0.5, 0.2617, 0.5376], ["Te", "1c", 0.5, 0, 0.2791], ["Se", "1d", 0.5, 0.5, 0.2778], ["Se", "2g", 0, 0.2586, 0.7787]], "relaxed_in": "r²SCAN+rVV10", "starting_structure": "a calculated one from the Materials Project"}, "ground_state": {"method": "r²SCAN+rVV10", "program": "dft", "energy_above_hull_meV_per_atom": 8, "magnetic_order": "none"}, "notes_on_the_results": {"notes": ["The numbers that follow are only as calculated, and are too unsure to count as results. The response to a field didn't converge with the k-points of our usual mesh, and no finer one was run.", "Electronic permittivity ε∞, with the ions held: 6.16 along a, 6.14 along b and 6.13 along c, with a mean of 6.14. Well below the gap and above the vibrations, the mean gives a refractive index of 2.478, and the birefringence is 0.005.", "Born charges in e, as means over directions: Cd1 +2.18, Cd2 +2.29, Cd3 +2.23, Te −1.99, Se1 −2.31, Se2 −2.32.", "Where the gap without exact exchange is narrow or closed, as it is here, HSE06's electronic permittivity can be far off."]}, "run_times": {"this_property": ["HSE06 single point (8 atoms, 36 k-points): 73 s on 16 vCPUs (Intel Xeon).", "HSE06 DFPT permittivity and Born charges with their ground state (8 atoms, 36 k-points): 18 min on 16 vCPUs (AMD EPYC).", "Together these used 5.1 vCPU-hours."]}}